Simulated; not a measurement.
{"formula": "Ti3NiSi3", "space_group": "C2/m", "property": "band gap", "method": {"name": "HSE06, without phonons or spin–orbit coupling", "program": "dft", "known_error": "In our tests HSE06 closed several narrow gaps, of up to 0.3 eV, and an optical one of 0.75 eV. A zero can also be false where the real crystal has a lower symmetry."}, "structure": {"cell": {"a": 9.362, "b": 3.668, "c": 12.231, "beta": 109.61}, "sites": [["Ti", "4i", 0.0172, 0, 0.3772], ["Ti", "4i", 0.1039, 0, 0.9198], ["Ti", "4i", 0.2437, 0, 0.2263], ["Ni", "4i", 0.2656, 0, 0.6039], ["Si", "4i", 0.3665, 0, 0.4547], ["Si", "4i", 0.3805, 0, 0.9245], ["Si", "4i", 0.4736, 0, 0.7661]], "relaxed_in": "r²SCAN", "starting_structure": "a calculated one from the Alexandria database"}, "values": {"band_gap_eV": 0.0}, "ground_state": {"method": "r²SCAN", "program": "dft", "energy_above_hull_meV_per_atom": 28, "band_gap_eV": 0.0, "magnetic_order": "none"}, "run_times": {"this_property": ["HSE06 single point with band energies (14 atoms, 108 k-points, bands at 13 k-points): 34 s on 16 vCPUs (AMD EPYC)."]}}